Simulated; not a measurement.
{"material": "amorphous Si₉₁B₉ oxynitride with 51% N", "family": "silicate glasses and oxynitrides", "design": {"base": "Si", "second": "B", "second_percent": 9, "third": null, "third_percent": 0, "fourth": null, "fourth_percent": 0, "nitrogen": 51}, "nominal_atomic_percent": {"B": 3.52, "N": 31.06, "O": 29.84, "Si": 35.58}, "method": "The learned potential PET-MAD-S 1.6 cooled 6 melts of about 99 atoms (starting temperature 3800 to 4300 K) at 110 to 120 K/ps, with its pressure corrected to DFT's, to 45% of their starting temperature, and then to 300 K in a few ps. r²SCAN+rVV10 then relaxed each glass's atoms and volume at 0 K. Springs kept the hot anions from pairing. So fast a quench leaves more disorder than a real glass has, and the composition may really crystallise or unmix. VASP then calculated the cells in r²SCAN+rVV10 at one k-point, without spin. A cell counts as relaxed if no force is over 0.15 eV/Å. A learned potential proposes how the ions follow a strain or a field, and directions in which it slides are pinned. That can leave one cell's modulus a fifth too high. The moduli are Voigt's averages, an upper bound. Neighbours are counted within 1.32 times the cation's usual distance to its three nearest anions, and their means are over the cations. The mean bond length averages each kind of bond's median. The formation energy is from the elements' crystals and molecules, whose runs had their own cutoff and k-meshes, with no correction. The electrons' responses are plain r²SCAN's. The spectrum is VASP's, of independent electrons on a 2×2×2 mesh, with the empty bands raised by HSE06's shift. Tauc's line is fitted where α is 30,000 to 200,000 per cm, and no gap is given where it ends well below the cells' lowest transitions. The index is at 633 nm, from ε∞ in a finite field, with that spectrum's dispersion.", "check_against_measurements": {"summary": "Against measurements on dense films and bulk glasses of oxides and oxynitrides, this method's mean error, and its root-mean-square error in a change, were: density 1% low and 5% (45 cases); Young's modulus 18% low and 21% (29 cases); index 1% high and 3% (34 cases); dielectric constant κ 3% low and 37% (76 cases); Tauc gap 13% low and 23% (31 cases, and 1 with no value). Over amorphous materials of all sorts, they were 1% high and 2% for 50 bond lengths, and 1% high and 13% for 53 coordination numbers. No formation energy or thermal conductivity was compared.", "properties": {"density": {"bar": "met", "least_change_taken_as_resolved": "12%"}, "Young's modulus": {"bar": "missed, with an error in a change of 21% (23% among films), against a bar of 11% and 64% for predicting no change", "least_change_taken_as_resolved": "26%"}, "refractive index": {"bar": "missed, with an error in a change of 4.1% among films, against a bar of 3.5% and 19% for predicting no change", "least_change_taken_as_resolved": "7%"}, "dielectric constant κ": {"bar": "missed, with an error in a change of 37% (45% among films), against a bar of 15% and 90% for predicting no change", "least_change_taken_as_resolved": "57%"}, "Tauc gap": {"bar": "missed, with an error in a change of 23%, against a bar of 9% and 39% for predicting no change", "least_change_taken_as_resolved": "26%"}, "mean bond length": {"bar": "missed, with an error in a change of 2.7% among films, against a bar of 2% and 22% for predicting no change", "least_change_taken_as_resolved": "4%"}, "mean coordination number": {"bar": "missed, with an error in a change of 13% (15% among films), against a bar of 10% and 69% for predicting no change", "least_change_taken_as_resolved": "17%"}}}, "caution": "Some of these results are doubtful; see the notes after them.", "density_g_per_cm3": {"mean": 2.568, "standard_error": 0.082, "cells": 6}, "youngs_modulus_gpa": {"mean": 142.038, "standard_error": 11.376, "cells": 6}, "refractive_index": {"mean": 1.721, "standard_error": 0.008, "cells": 3}, "static_dielectric_constant": {"mean": 5.457, "standard_error": 0.06, "cells": 3}, "tauc_gap_ev": {"mean": 5.161, "standard_error": 0.081, "cells": 3}, "mean_coordination": {"mean": 3.863, "standard_error": 0.027, "cells": 6}, "mean_bond_length_angstrom": {"mean": 1.675, "standard_error": 0.002, "cells": 6}, "formation_energy_ev_per_atom": {"mean": -1.827, "standard_error": 0.021, "cells": 6}, "reuss_lower_bound_on_youngs_modulus_gpa": 136.48, "neighbours": {"B": {"N": {"number": 1.952, "median_distance_angstrom": 1.451}, "O": {"number": 0.905, "median_distance_angstrom": 1.374}}, "N": {"B": {"number": 0.222, "median_distance_angstrom": 1.451}, "Si": {"number": 2.681, "median_distance_angstrom": 1.734}}, "O": {"B": {"number": 0.107, "median_distance_angstrom": 1.374}, "Si": {"number": 1.933, "median_distance_angstrom": 1.634}}, "Si": {"N": {"number": 2.34, "median_distance_angstrom": 1.734}, "O": {"number": 1.623, "median_distance_angstrom": 1.634}}}, "spectrum": {"note": "Near and below the gap it includes the defect states that so fast a quench leaves.", "photon_energy_ev": [4.2, 4.7, 5.2, 5.7, 6.2, 6.7, 7.2, 7.7, 8.2], "epsilon_2": [0.015, 0.026, 0.085, 0.144, 0.364, 0.637, 0.915, 1.389, 1.69]}, "notes_on_the_results": {"known_limit": "Over the 6 cells of amorphous Si₉₁B₉ oxynitride with 51% N, 3 of the 21 B atoms have only two neighbours. The learned potential's fast quench often leaves such atoms, so boron's coordination here, and the properties that depend on it, needn't be a real glass's.", "remarks": ["Cell 2 gave no response to a field. Its gap in r²SCAN is under 0.25 eV, which is too narrow for a finite field.", "HSE06's highest filled and lowest empty levels at Γ, which may be a defect's, lie 4.62, 0.14, 4.99, 4.33 eV apart in the cells. It puts the six levels on each side of the gap 0.88 eV further apart, on average, than r²SCAN does.", "Tauc's line is fitted to the cells' mean r²SCAN spectrum of independent electrons, raised by that much, where α is 30,000 to 200,000 cm⁻¹. α first reaches 10,000 cm⁻¹ at 5.35 eV and 100,000 cm⁻¹ at 6.75 eV, in the mean spectrum without one cell whose r²SCAN gap is under 1 eV and under half of the widest cell's.", "The cells' own indices are 1.727, 1.730, 1.705, and those cells' mean density is 2.525 g/cm³."]}, "run_times": ["melt and quench on the learned potential PET-MAD-S 1.6 (with VASP's single points, to correct its pressure), 6 runs (97 to 102 atoms): 6,918 to 7,133 s each on 4 vCPUs (AMD EPYC).", "r²SCAN+rVV10 relaxation in VASP, 6 runs (97 to 102 atoms): 196 to 12,083 s each on 16 vCPUs (AMD EPYC, Intel Xeon).", "r²SCAN response to a field in VASP, 3 runs (97 to 100 atoms): 576 to 687 s each on 16 vCPUs (AMD EPYC, Intel Xeon).", "r²SCAN response to a field in VASP (again, by damped steps, as the Born charges had missed their sum rule) (100 atoms): 939 s on 16 vCPUs (Intel Xeon).", "r²SCAN+rVV10 force constants in VASP, 3 runs (97 to 100 atoms): 219 to 499 s each on 16 vCPUs (AMD EPYC, Intel Xeon).", "r²SCAN+rVV10 elastic constants in VASP, 6 runs (97 to 102 atoms): 328 to 7,191 s each on 16 vCPUs (AMD EPYC, Intel Xeon).", "HSE06 levels in VASP, 4 runs (97 to 102 atoms): 74 to 606 s each on 16 vCPUs (AMD EPYC).", "r²SCAN optical spectrum in VASP, 4 runs (97 to 102 atoms): 356 to 1,344 s each on 16 vCPUs (AMD EPYC, Intel Xeon).", "r²SCAN response to a field in VASP, with no result: 871 s on 16 vCPUs (Intel Xeon)."]}